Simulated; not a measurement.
{"step": "HCOO* → CO2* + H*", "covered_by": "CO*, 6 in the cell, or 6.0 a nm²", "face": "Rh(111)", "about": "Part of a network of reactions for the thermal atomic layer deposition of Rh on itself. The slab was cut from the crystal at rev-vdW-DF2's lattice (a = 3.811 Å), and is 6.6 Å thick, with its lowest 50% of atoms held. In rev-vdW-DF2's tests of this slab with Cl, CO and an adatom, a finer k-mesh than the energies' moved an energy of adsorption by up to 0.01 eV (0.6%), a wider cell (where the site was the same) by 0.04 eV (2.1%), and more held layers by 0.06 eV (3.0%), where the percentages are of those energies' mean size. The clean slab has no moment in rev-vdW-DF2, but r²SCAN+rVV10 has a magnetic state that is 3 meV an atom lower, which isn't used.", "method": "Plane-wave PAW DFT in our DFT code. rev-vdW-DF2 made the structures and vibrations, from starts that learned potentials proposed, and r²SCAN+rVV10, optB88-vdW and RPBE are single points on those structures. optB88-vdW is close kin to rev-vdW-DF2, so their agreement shows little. RPBE has no dispersion, so it binds large fragments too weakly, to the slab and to each other. A star marks what is adsorbed. Energies are electronic, with no zero-point energy unless they say so. PET-MAD ran with D3 dispersion. The slab is Rh64, with its lowest 32 atoms held, in a cell of 1.01 nm² by 22.5 Å, with a dipole correction. Its k-mesh is 2×2 shifted for structures and 3×3 shifted for energies, which are extrapolated from a Gaussian smearing of 0.2 eV. Each energy had a search for lower electronic states. rev-vdW-DF2's also tested for a magnet, and the other methods have spin only where it found one. In a bond or a structure the slab's atoms are marked (s) and the layer's (l), and z is from the slab's highest atom under the layer alone. Atoms count as bonded within 1.22 times the sum of their covalent radii plus 0.1 Å, and hollows of different stacking aren't told apart. Wavenumbers are with the slab held still, so by the reduced mass the stretch of a bond to one of its atoms is too low, by up to about half where that atom is much the lighter. The layer is held still too, so the stretch of a heavy atom's bond to one of its light atoms can be several times too low. The layer's copies are spectators, and whatever the equation names is added to them. Every structure has that same count, which stay whole on the slab but are arranged anew, and its energy is taken against the layer alone, as its own search arranged it, which needn't be the lowest way. What is added can squeeze the spectators into the rest of a small cell, which can cost more than on a wide face at this coverage. Only a metal atom that is added, bare or in a complex, may bond to spectators, and not if one of its ligands is their like. Any other bond to one counts as another species, and so as another step. Whether such a layer would form, or last at a process's temperature, isn't tested here. Each reactant and product is at its lowest found, in a cell of its own with the whole layer.", "the_layer_alone_in_rev-vdW-DF2": {"copies_by_their_bonds": {"C to 3 Rh": 6}}, "search": "The learned potential PET-MAD began 18 scans and 40 guesses with the bonds half made, tried tops in 64 further arrangements of the spectators, and refined the lowest. DFT tried 4 of its lowest paths, and a lower one may exist. Moves between sites, of the spectators too, are taken to be faster than the step.", "known_errors": ["Against 15 barriers of small molecules on Ru, Rh, Ir and NiAl, derived from measurements (three are those of functionals that match molecular beams, one of them RPBE), the mean absolute error was 0.41 eV (46% of the mean size) in rev-vdW-DF2, 0.50 (55%) in r²SCAN+rVV10, 0.35 (39%) in optB88-vdW and 0.16 (18%) in RPBE. On average rev-vdW-DF2 put the 7 from the gas 0.56 eV (77%) too low, the 5 splittings on the surface 0.29 eV (31%) too low and the 3 recombinations 0.28 eV (22%) too high. In rev-vdW-DF2, 29 differences between them of over 0.2 eV (0.87 on average) were 58% off, and 86% had the right sign. So rev-vdW-DF2 missed our pass mark (0.2 eV and 25%, with differences under 50% off and 85% right in sign). RPBE met it. Trends between faces are barely tested. No measured case had a halogen, a precursor or a large ligand, or was on Mo or a silicide.", "That check is of clean faces. Among spectators only two values were checked, water's binding among O on Ru and CO's barrier to burning among O on Rh (with 0.44 of a layer, against the measured 0.5), and the mean absolute error was 0.18 eV (20% of the mean size) in rev-vdW-DF2, 0.33 (37%) in r²SCAN+rVV10, 0.18 (21%) in optB88-vdW and 0.27 (30%) in RPBE. These are too few for a pass.", "A lower arrangement may exist. A fragment that is no step's reactant has seldom had such a start.", "Of 161 random states and tops on covered faces, a search twice as long from another seed found one lower by over 0.1 eV for 29 (18%), by 1.12 eV at most, and only a higher one for 25. It found one for 1 of the 2 that had none.", "In 14 random cases with no spin in the narrower cells, VASP's r²SCAN+rVV10 gave the saddles' heights over their two ends within 0.008 eV of this program's on average (1.0% of their mean size), and 0.04 eV at worst."], "outcome": "The top is a saddle that was converged on DFT's forces, with a negative curvature along its mode. DFT relaxations from its two sides gave the structures before and after it. Those could stop at 0.05 eV/Å, so either may be a shelf and no true minimum.", "top_above_the_reactants_eV": {"covered": {"rev-vdW-DF2": 1.25, "r²SCAN+rVV10": 1.26, "optB88-vdW": 1.15, "RPBE": 0.83, "range": "0.43 eV, 38% of their mean size (0.11 eV without RPBE)"}, "clean": {"rev-vdW-DF2": 0.89, "r²SCAN+rVV10": 0.8, "optB88-vdW": 1.0, "RPBE": 1.02}}, "top_above_the_products_eV": {"covered": {"rev-vdW-DF2": 1.18, "r²SCAN+rVV10": 1.14, "optB88-vdW": 1.02, "RPBE": 1.18, "range": "0.16 eV, 14% of their mean size (0.16 eV without RPBE)"}, "clean": {"rev-vdW-DF2": 0.72, "r²SCAN+rVV10": 0.55, "optB88-vdW": 0.8, "RPBE": 1.27}}, "reaction_energy_eV": {"covered": {"rev-vdW-DF2": 0.07, "r²SCAN+rVV10": 0.12, "optB88-vdW": 0.13, "RPBE": -0.35, "range": "0.48 eV, 287% of their mean size (0.06 eV without RPBE)", "signs": "differ, but only by RPBE's"}, "clean": {"rev-vdW-DF2": 0.16, "r²SCAN+rVV10": 0.25, "optB88-vdW": 0.2, "RPBE": -0.25}}, "rise_of_the_top_from_the_clean_face_eV": {"rev-vdW-DF2": 0.33, "r²SCAN+rVV10": 0.42, "optB88-vdW": 0.09, "RPBE": -0.04, "range": "0.46 eV, 209% of their mean size (0.33 eV without RPBE)", "signs": "differ, but only by RPBE's"}, "rates": {"about": "By transition-state theory, at kT/h over the highest in free energy of the top and the two sides, with no tunnelling, diffusion or count of equivalent paths. Where two fragments meet, a constant is per site, and is to be multiplied by both coverages. The adsorbate's atoms vibrate harmonically on a rigid slab, with imaginary modes and those under 50 cm⁻¹ raised to that, which understates the entropy of what is loosely bound. They leave out the layer's own vibrations and the entropy of its arrangements.", "°C": [200, 300, 400], "forward": {"rev-vdW-DF2_zero_point_change_to_the_top_eV": -0.17, "rev-vdW-DF2_prefactor_over_the_top_at_300_°C_per_s": "4.0e+13", "log10_rate_constant_per_s": {"rev-vdW-DF2": [2.0, 4.1, 5.6], "r²SCAN+rVV10": [1.8, 4.0, 5.5], "optB88-vdW": [3.0, 5.0, 6.3], "RPBE": [6.5, 7.8, 8.7], "range": [4.7, 3.8, 3.2], "range_without_RPBE": [1.2, 1.0, 0.8]}}, "backward": {"rev-vdW-DF2_zero_point_change_to_the_top_eV": -0.03, "rev-vdW-DF2_prefactor_over_the_top_at_300_°C_per_s": "6.3e+11", "log10_rate_constant_per_s": {"rev-vdW-DF2": [-0.5, 1.7, 3.2], "r²SCAN+rVV10": [-0.1, 2.0, 3.4], "optB88-vdW": [1.1, 3.0, 4.3], "RPBE": [-0.5, 1.7, 3.2], "range": [1.6, 1.3, 1.1], "range_without_RPBE": [1.6, 1.3, 1.1]}}}, "in_rev-vdW-DF2": {"apart": {"HCOO*": "O to 1 Rh (×2)", "H*": "H to 3 Rh", "CO2*": "no bond to the slab"}, "along_the_path": {"before": {"eV_against_the_top_on_the_structures_mesh": 0.0, "parting_C2–H3_Å": 1.3, "bonded": "O to 1 Rh; H to 1 Rh"}, "top": {"eV_against_the_top_on_the_structures_mesh": 0.0, "parting_C2–H3_Å": 1.39, "bonded": "O to 1 Rh; H to 1 Rh"}, "after": {"eV_against_the_top_on_the_structures_mesh": -0.92, "parting_C2–H3_Å": 3.08, "bonded": "H to 3 Rh"}}, "at_the_top": {"bonds_to_the_slab_Å": {"O1–Rh(s)": [2.13], "H3–Rh(s)": [1.7]}, "own_bonds_Å": {"O1–C2": 1.24, "C2–H3": 1.39, "C2–O4": 1.19}, "bader_charge_e": -0.29, "bader_charges_e": {"O1": -1.06, "C2": 1.85, "H3": -0.07, "O4": -1.02}, "work_function_eV": {"the_layer_alone": 6.9, "with_it": 6.68}, "wavenumbers_cm-1": "262i 34 97 132 202 306 388 690 865 1135 1605 1910", "to_the_nearest_spectators_Å": ["H3–C(l) 3.21", "O1–C(l) 3.27", "O1–C(l) 3.36"], "structure_Å": "O1 0.00 0.00 2.02; C2 0.54 -1.00 2.54; H3 0.85 -1.94 1.57; O4 0.87 -1.45 3.59; Rh(s) -0.15 0.16 -0.10; Rh(s) 1.13 -2.15 -0.10; C(l) 4.02 -2.39 1.84; C(l) -2.88 -1.35 1.26; C(l) -0.22 3.27 1.27"}}, "run_times": ["a search for a fragment's layers with the learned potential PET-MAD (104 atoms): 1,546 s on 16 vCPUs (AMD EPYC).", "anneals by molecular dynamics, and relaxations with a learned potential, and not DFT (76 atoms): 81 s on one shared H100.", "relaxations with a learned potential, and not DFT (76 atoms): 2 s on one shared H100.", "rev-vdW-DF2 relaxation of a slab in our DFT code, 4 runs (76 atoms): 43 to 188 s each on 16 vCPUs (AMD EPYC).", "rev-vdW-DF2 single point on a slab in our DFT code, with a search for lower electronic states, 4 runs (76 to 80 atoms): 33 to 343 s each on 16 vCPUs (AMD EPYC).", "a search for a fragment's poses with the learned potential PET-MAD (68 atoms): 544 s on 16 vCPUs (AMD EPYC).", "a search for a step's saddles with the learned potential PET-MAD, 2 runs (68 to 80 atoms): 1,022 to 2,437 s each on 16 vCPUs (AMD EPYC, Intel Xeon).", "a search for a fragment's poses among spectators with the learned potential PET-MAD (80 atoms): 274 s on 16 vCPUs (Intel Xeon).", "rev-vdW-DF2 search for a saddle and its ends in our DFT code, with the learned potential PET-MAD choosing the steps (80 atoms): 2,828 s on 16 vCPUs (AMD EPYC).", "r²SCAN+rVV10 single point on a slab in our DFT code, with a search for lower electronic states, 2 runs (76 to 80 atoms): 191 to 280 s each on 16 vCPUs (AMD EPYC, Intel Xeon).", "optB88-vdW single point on a slab in our DFT code, with a search for lower electronic states, 2 runs (76 to 80 atoms): 55 to 56 s each on 16 vCPUs (AMD EPYC).", "RPBE single point on a slab in our DFT code, with a search for lower electronic states, 2 runs (76 to 80 atoms): 45 to 109 s each on 16 vCPUs (AMD EPYC, Intel Xeon).", "rev-vdW-DF2 force constants of an adsorbate by finite differences in our DFT code (80 atoms): 1,032 s on 16 vCPUs (Intel Xeon)."]}